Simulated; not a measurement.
{"formula": "Sr2InTaO6", "space_group": "C2/m", "property": "point defect", "of": {"defect": "Co on Ta's site"}, "method": {"name": "HSE06 supercell at one k-point, with the atoms held where r²SCAN left them after a search in PBEsol, and corrected for its size", "program": "VASP 6.6.1, with our DFT code for the band gap and the permittivities, and pydefect 0.10.1 for the correction", "known_error": "Twelve levels of V to Ni in five semiconductors, none an oxide or halide, lay 0.2 eV too near the valence band on average and up to 0.75."}, "notes": ["Charges from +4 to −4 were calculated, in a supercell of 60 atoms whose images lie 9.9 Å apart. There, at one mean-value k-point, away from Γ, VASP relaxed 44 defect structures with PBEsol, and then, with r²SCAN, the best at each charge that the defect held. A relaxation stops, often at its first step in the second functional, once it is predicted to gain under 4 meV more in the first or 8 meV in the second, and that gain is counted. One that runs out of steps may have up to 50 meV left. The size correction (after Kumagai and Oba) uses a static permittivity of 18 to 32 by axis.", "Where Co has a partly filled d or f shell, its levels are less sure, since its structures and spins come from semilocal functionals, and a hybrid too can misplace such a shell.", "Only the nearest neighbours are listed, so longer bonds may be left out.", "In such a compound of Ta, HSE06's gap may be too wide as well as too narrow, and the levels' depths err with it.", "The remaining notes are on the crystal's structure and ground state.", "In a wide-gap oxide of Ti, V, Nb, Ta, Mo or W, the gap in r²SCAN is typically 0 to 15% below the measured edge of absorption, by our tests."], "caution": "Some of these results are doubtful; see the notes after them.", "values": {"host_band_gap_eV": 5.72, "stable_charges": [3, 0, -1, -2, -3], "transition_levels": [{"charges": "+3/0", "above_valence_band_eV": 0.8, "below_conduction_band_eV": 4.92}, {"charges": "0/-1", "above_valence_band_eV": 1.11, "below_conduction_band_eV": 4.61}, {"charges": "-1/-2", "above_valence_band_eV": 2.04, "below_conduction_band_eV": 3.68}, {"charges": "-2/-3", "above_valence_band_eV": 3.06, "below_conduction_band_eV": 2.67}]}, "structure": {"cell": {"a": 9.923, "b": 5.746, "c": 5.785, "beta": 125.39}, "sites": [["Sr", "4i", 0.2495, 0, 0.7412], ["In", "2a", 0, 0, 0], ["Ta", "2d", 0, 0.5, 0.5], ["O", "4i", 0.261, 0, 0.1848], ["O", "8j", 0.0415, 0.2585, 0.3029]], "relaxed_in": "r²SCAN", "starting_structure": "a calculated one from the Materials Project"}, "ground_state": {"method": "r²SCAN", "program": "our DFT code", "energy_above_hull_meV_per_atom": 0, "magnetic_order": "none"}, "notes_on_the_results": {"notes": ["VASP then ran HSE06 on nine of the defect's structures and on the perfect cell, with the atoms held. Those are the states that were stable in r²SCAN or might become so, with any other spin that lay lowest in PBEsol but that neither of the two could hold, and the hybrid hasn't tested any other charge. The valence-band top is the perfect cell's highest level, moved by r²SCAN's step from its k-point to the true top, and the gap of 5.7 eV is HSE06's by our DFT code. These values leave out spin–orbit coupling, which narrows the ground state's gap by 0.02 eV.", "As the Fermi level rises through the gap, the defect's charge goes from +3 to 0, then −1, then −2, then −3. (+3/0) lies 0.80 eV above the valence-band top and 4.92 eV below the conduction-band bottom. It takes more than one electron at once (negative U), and there the charge +2 lies 0.75 eV higher and +1 lies 0.60 eV higher. (0/−1) lies 1.11 eV above the valence-band top and 4.61 eV below the conduction-band bottom. (−1/−2) lies 2.04 eV above the valence-band top and 3.68 eV below the conduction-band bottom. (−2/−3) lies 3.06 eV above the valence-band top and 2.67 eV below the conduction-band bottom.", "Counting from the valence-band top, the study from r²SCAN's energies, in the same gap, has (+3/+2) at 0.63 eV; (+2/+1) at 0.72 eV; (+1/0) at 0.98 eV; (0/−1) at 1.70 eV; (−1/−2) at 2.57 eV; (−2/−3) at 3.79 eV.", "At a charge of −2, it has 6 O at 1.96 Å, where Ta had 6 O at 1.99 Å. At a charge of −3, with three unpaired electrons and 90% of the atoms' spin on one Co, it has 6 O at 2.07 to 2.10 Å, where Ta had 6 O at 1.99 Å. At a charge of −1, with one unpaired electron and 85% of the atoms' spin on one Co, it has 6 O at 1.92 Å, where Ta had 6 O at 1.99 Å. At a charge of 0, with two unpaired electrons and 83% of the atoms' spin on one Co, it has 6 O at 1.86 to 1.91 Å, where Ta had 6 O at 1.99 Å. At a charge of +3, with five unpaired electrons and 55% of the atoms' spin on one Co, it has 5 O at 1.75 to 1.97 Å, where Ta had 6 O at 1.99 Å (of which 1 O is now 2.43 Å away), and lies 0.5 Å off the site, and one O atom has moved 1.4 Å off its site, and two O have formed a bond of 1.37 Å.", "In HSE06 some of the charge is in a band at a charge of +4, so that state is left out.", "At a charge of +3, HSE06 leaves a force of 2.1 eV/Å, net of any in the perfect cell, on an atom, so that state might gain up to some tenths of an eV by relaxing.", "In r²SCAN another spin lay about as low at a charge of −2. The hybrid may not have been run with that spin, so such a charge may be more stable than it seems here.", "Another form of this crystal is 4 meV per atom lower, so this one may be unstable to a distortion that this supercell can't hold."]}, "run_times": {"this_property": ["Our DFT code, r²SCAN single point (10 atoms, 4×4×4 k-mesh): 10 s on 4 vCPUs (AMD EPYC).", "Our DFT code, HSE06 single point with band energies (10 atoms, 48 k-points, bands at 4 k-points): 37 s on 16 vCPUs (AMD EPYC).", "Our DFT code, r²SCAN single point with band energies (10 atoms, 5×5×5 k-mesh, bands at 4 k-points): 11 s on 4 vCPUs (AMD EPYC).", "Our DFT code, r²SCAN DFPT Γ-point phonons, permittivity and Born charges with their ground state (10 atoms, 4×4×4 k-mesh, further k-points of its own for the field's response): 16 s on 16 vCPUs (AMD EPYC).", "pydefect, finite-size charge corrections, 61 runs: 2 to 4 s each on 4 vCPUs, summing to 2.6 min.", "Its runs, timed or not, include those on the perfect crystal, and the semilocal search for the defect's structures."]}}